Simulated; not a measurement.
{"formula": "BaLaCu2Si2", "space_group": "P-3m1", "property": "orbital make-up of the electronic states", "method": {"name": "r²SCAN, with Löwdin's projections of the states", "program": "our DFT code", "known_error": "In our tests on 61 crystals, our DFT code and VASP agreed within 0.05 eV on a centre and 1 point on a share nine times in ten, but another choice of orbitals often changes a share by 10 to 60% of itself, and typically moves a centre by 0.1 eV, or by 0.3 for an early metal's d and 0.7 for a metal's p."}, "notes": ["Our DFT code projects the states on free atoms' orbitals, made orthogonal by Löwdin's method, and our own script averages over energy, so counts and shares are approximate.", "A shell's centre is the mean energy of the middle 80% of its filled states, over all its element's atoms, and its marks are the means around their 10% and 90% points. Its count includes its share of the bonds, so a formally empty shell has one too.", "Energies are from the Fermi level, and states are counted down to −12 eV, or −17 for Ba 5p, La 5d and Si 3p. A shell may have gaps between its marks, so its centre is a mean and needn't be a level. Weight in a distant band can pull a mark far out, and the centre too.", "Densities of states are of both spins, and are converged to about 5%, except beside narrow peaks and in dips. Those at the Fermi level are averaged over about 0.1 eV, so beside a steep edge they take in its tail.", "The rest of the states lies in shells that aren't named, such as most elements' outer s, or in no orbital, as between the atoms. Most metals' empty p shells aren't projected on, so their neighbours' counts and shares take in part of that weight.", "The empty d shell of Ba is projected on for the shares, and not for the counts.", "The d shells of Ba and La are wide enough to take in part of the neighbours' states, so their weight in the filled states and at the Fermi level can be too high.", "The f shell of La is empty in the free atom, so its count is mixed in from other states, and its weight in the filled states and at the Fermi level depends much on the projection.", "These states are calculated without spin–orbit coupling, which would split Ba 5p."], "structure": {"cell": {"a": 4.188, "c": 9.225}, "sites": [["Ba", "1a", 0, 0, 0], ["La", "1b", 0, 0, 0.5], ["Cu", "2d", "1/3", "2/3", 0.2703], ["Si", "2d", "1/3", "2/3", 0.7288]], "relaxed_in": "r²SCAN", "starting_structure": "a calculated one from the Alexandria database"}, "values": {"filled_shells": {"Ba 5p": {"electrons_per_atom": 6.0, "centre_eV": -13.48, "lower_mark_eV": -13.8, "upper_mark_eV": -13.0}, "La 5d": {"electrons_per_atom": 2.1, "centre_eV": -2.34, "lower_mark_eV": -7.0, "upper_mark_eV": -0.4}, "La 4f": {"electrons_per_atom": 0.2, "centre_eV": -1.42, "lower_mark_eV": -4.4, "upper_mark_eV": -0.2}, "Cu 3d": {"electrons_per_atom": 9.7, "centre_eV": -3.08, "lower_mark_eV": -3.6, "upper_mark_eV": -2.3}, "Si 3p": {"electrons_per_atom": 3.6, "centre_eV": -1.84, "lower_mark_eV": -4.4, "upper_mark_eV": -0.3}}, "states_at_the_fermi_level_per_eV_per_atom": 0.34, "mean_states_per_eV_per_atom_in_ranges_from_the_fermi_level": {"−1.5 to 0 eV": 0.77, "−0.3 to 0 eV": 0.58, "0 to 0.3 eV": 0.35, "0 to 1.5 eV": 0.5}, "shares_at_the_fermi_level_percent": {"Si 3p": 52, "La 5d": 16, "Cu 3d": 11, "Ba 5d": 9, "La 4f": 3, "the rest": 9}, "states_at_the_fermi_level_per_eV_per_atom_of_its_element": {"Ba 5d": 0.18, "La 5d": 0.32, "La 4f": 0.061, "Cu 3d": 0.12, "Si 3p": 0.53}}, "ground_state": {"method": "r²SCAN", "program": "our DFT code", "energy_above_hull_meV_per_atom": 39, "magnetic_order": "none"}, "notes_on_the_results": {"notes": ["Within 1.5 eV of the Fermi level the density of states, per eV and atom and averaged over about 0.1 eV, is highest (0.97) at −0.55 eV. It stays above half of that from −1.43 to −0.12 eV. Within 1.5 eV of the Fermi level it is lowest (0.30) at the upper end of that range."]}, "run_times": {"this_property": ["Our DFT code, r²SCAN single point with density of states, 2 runs (6 atoms, 400 k-points, 2,268-point k-mesh for the density of states): 10 to 13 s each on 16 vCPUs (AMD EPYC).", "Of these, the runs added for the analysis of the shells (methods run: r²SCAN) used 3.5 vCPU-minutes.", "Of these, the runs added for the analysis of the Fermi level (methods run: r²SCAN) used 2.7 vCPU-minutes.", "A calculation may also rest on runs that weren't added for it."]}}